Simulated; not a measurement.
{"subject": "Diffusion of one Sb adatom on Nb(110)", "series": ["Adatoms on Nb(110), in which the adatom changes", "Sb adatoms on metals' bcc (110) faces, in which the substrate's metal changes"], "substrate": "The cell has Nb₆₄ and one adatom, in 11.41 × 11.41 Å at 109°, and is 22.5 Å high. It was cut from the bcc crystal (a = 3.294 Å in r²SCAN+rVV10), with close-packed rows along x, and its lowest 32 atoms are held. The clean slab was relaxed in each semilocal method, also from one random shake, which found nothing lower by over 0.02 eV. No other reconstruction was tried, whatever the real face does.", "method": {"r²SCAN+rVV10": "Plane-wave PAW in the DFT code, with a cutoff of 450 eV (the middle of a smooth one), 3 × 3 k-points centred on Γ, Gaussian smearing of 0.15 eV extrapolated to zero, and a dipole correction. Sites and saddles were run without spin, unless a test of each found a lower magnetic state. Each site and saddle is converged to 0.03 eV/Å on DFT's own forces, and each saddle's DFT curvature along its path is negative or nearly zero, unless a doubt says otherwise. Forces had an SCF tolerance of 1e-6 eV an atom, which is looser than the default. Each energy had the default, and the program's search for lower electronic states.", "PBEsol": "Converged in the same way at its own lattice constant (-0.7%), with a cutoff of 420 eV. Its points began at r²SCAN+rVV10's, and it had no search of its own for other sites or paths.", "RPBE": "Converged in the same way at its own lattice constant (+1.1%), with a cutoff of 420 eV. Its points began at r²SCAN+rVV10's, and it had no search of its own for other sites or paths.", "search": "The learned potential PET-MAD-S v1.6.0, corrected to this case's 11 r²SCAN+rVV10 points, proposed the structures. From 6 unlike places it found 1 site and traced 2 paths between sites, and 2 exchanges with one surface atom, of which DFT followed the lowest if it came within about 0.6 eV of the hops. Every energy here is DFT's, but which sites a saddle joins, and the stability of each point in other directions, rest on that corrected potential. An exchange that DFT didn't follow can still end far below the adatom's lowest site.", "left_out": "The energies have no zero-point or thermal part, and no spin–orbit coupling. The cell is neutral, and the surface has no defects but those named."}, "known_errors": ["Against 87 measured barriers on flat faces, mostly of metals, r²SCAN+rVV10's median error is 26% (0.08 eV), more often too high than too low, which misses our mark of 20%. Between cases that share an adatom or a substrate and differ by over 0.1 eV, it has the right order in 169 of 186 pairs, with a mean error of 47% of the mean difference. The measurements have errors too, and those of different laboratories sometimes differ severalfold. On the 67 that all three have, the median errors are 25% in r²SCAN+rVV10, 26% in PBEsol and 19% in RPBE.", "Against 26 measured adsorption energies of metal atoms, nearly all on metals, r²SCAN+rVV10's median error is 26% (0.53 eV; always guessing the measured median gives 15%), and it binds too strongly in 21. That misses our mark of 10%.", "A harder search from other starts, begun on another potential, was made for 24 random cases of this sort. It changed none of 31 barriers by over 0.03 eV, and 2 more had a value in only one of the searches. Rearranged structures are only met by chance, and it met one over 0.1 eV below the usual search's lowest in 1 of those cases. In one its lowest site was 1.6 eV (20%) higher.", "In 15 random cases on flat metals, two more layers with a finer k-mesh and more vacuum changed barriers by a mean of 0.01 eV (2% of their mean size) and at most 0.03 eV, and adsorption energies by a mean of 0.04 eV (1% or less of their mean size) and at most 0.14 eV. In 1 case the larger cell gave no barrier. In one more the two cells' lowest sites were unlike structures, 2.8 eV apart.", "In 11 random cases on flat metals, a wider cell changed barriers by a mean of 0.01 eV (3% of their mean size) and at most 0.07 eV, and adsorption energies by a mean of 0.04 eV (1% of their mean size) and at most 0.11 eV. In one more the two cells' lowest sites were unlike structures, 1.1 eV apart."], "meanings": "An adsorption energy is from the clean slab and the free atom, and is negative where the atom binds. A barrier for hopping is the highest saddle on the lowest route that was found from the adatom's lowest site to a copy of it, less that site's energy. A structure counts as rearranged, and not as a site, if an atom of the slab has left its place, or if the adatom lies over 2 Å below where it would touch the slab from above (by covalent radii).", "energies_eV": {"barrier for hopping, in the easiest direction": {"r²SCAN+rVV10": 0.376, "PBEsol": 0.408, "RPBE": 0.36}, "adsorption energy": {"r²SCAN+rVV10": -4.577, "PBEsol": -4.696, "RPBE": -3.87}}, "agreement_between_methods": ["The barrier for hopping spans 0.048 eV among these 3 methods, or 13% of their mean size.", "The adsorption energy spans 0.826 eV among these 3 methods, or 19% of their mean size.", "They agree on the sign of each energy that more than one of them gives."], "rates_per_second": {"about": "At 25, 100, 250 and 400 °C, for crossing one copy of that saddle from the site that its barrier counts from, by transition-state theory with no tunnelling or recrossing. Every method takes r²SCAN+rVV10's prefactors, which treat the adatom alone, on a held slab, as a quantum harmonic oscillator. The prefactors haven't been checked against measurements, and an error of 0.1 eV in a barrier changes a rate 49-fold at 25 °C and 5.6-fold at 400 °C.", "hopping, in the easiest direction": {"prefactor": "1.7e12, 1.7e12, 1.7e12, 1.7e12 (from vibrations of 1.6, 3.1 and 4.4 THz at the site, and 2.9 and 4.5 THz across the saddle)", "r²SCAN+rVV10": "7.6e5, 1.4e7, 4.1e8, 2.6e9", "PBEsol": "2.2e5, 5.3e6, 2.0e8, 1.5e9", "RPBE": "1.4e6, 2.4e7, 5.9e8, 3.5e9", "fastest_over_slowest": "6.5, 4.4, 2.9, 2.3"}}, "routes_in_r²SCAN+rVV10": {"barrier for hopping, in the easiest direction": "Routes of this height span the whole plane. On the corrected potential one of them has 1 move, of 2.9 Å, and advances by (2.9, 0.0) Å."}, "sites_and_saddles_in_r²SCAN+rVV10": {"lowest site": {"place": "a long bridge (the lattice's own site)", "nearest_neighbours_A": "2 Nb at 2.75, 2 Nb at 3.12", "height_over_the_clean_slab's_outermost_atom_A": 2.12, "most_displaced_atom_of_the_slab": "Nb, by 0.11 Å", "adatom's_Bader_charge_e": -0.74, "adatom's_Hirshfeld_moment_muB": 0.0, "change_in_the_work_function_eV": 0.13, "atoms_around_the_adatom_A": "Sb 0.00 0.00 0.00; Nb 1.01 1.43 -2.12; Nb -1.01 -1.43 -2.12; Nb 1.91 -1.35 -2.06; Nb -1.91 1.35 -2.06; Nb 0.00 0.00 -4.32"}, "saddle of the hop": {"energy_over_the_lowest_site_eV": 0.376, "place": "a short bridge", "nearest_neighbours_A": "1 Nb at 2.74, 1 Nb at 2.75", "height_over_the_clean_slab's_outermost_atom_A": 2.17, "most_displaced_atom_of_the_slab": "Nb, by 0.20 Å", "adatom's_Bader_charge_e": -0.72, "adatom's_Hirshfeld_moment_muB": 0.0, "change_in_the_work_function_eV": 0.12, "adatom's_rough_share_of_the_motion_along_the_path": 0.96, "atoms_around_the_adatom_A": "Sb 0.00 0.00 0.00; Nb 0.54 -1.53 -2.21; Nb -0.55 1.53 -2.21; Nb 2.30 1.31 -2.07; Nb -2.30 -1.31 -2.07; Nb 3.35 -1.39 -2.15; Nb -3.36 1.39 -2.15"}}, "clean_surface": {"work_function_eV": {"r²SCAN+rVV10": 4.67, "PBEsol": 4.6, "RPBE": 4.35}, "top_layer's_d_band_centre_from_the_Fermi_level_eV": {"r²SCAN+rVV10": {"Nb": 0.98}}}, "free_atom": {"moment_muB": {"r²SCAN+rVV10": 3.0, "PBEsol": 3.0, "RPBE": 3.0}}, "run_times": ["r²SCAN+rVV10 relaxation of a bulk metal in the DFT code (1 atoms): 10 s on 8 vCPUs (AMD EPYC).", "r²SCAN+rVV10 relaxation of a clean slab (64 atoms): 424 s on 16 vCPUs (AMD EPYC).", "search for sites and paths on the learned potential PET-MAD-S v1.6.0 (65 atoms): 183 s on 8 vCPUs (AMD EPYC).", "r²SCAN+rVV10 single points that steer the search in the DFT code (65 atoms): 27 s on one H100.", "search for sites and paths on the learned potential PET-MAD-S v1.6.0, corrected to the DFT points so far, 2 runs (65 atoms): 175 to 276 s each on 8 vCPUs (AMD EPYC, Intel Xeon).", "r²SCAN+rVV10 points that settle a minimum, and its search for lower states, in the DFT code (65 atoms): 65 s on one H100.", "r²SCAN+rVV10 points that settle a saddle, and its search for lower states, in the DFT code (65 atoms): 54 s on one H100.", "r²SCAN+rVV10 single point of a clean slab, with the search for lower states, in the DFT code (64 atoms): 1,320 s on 16 vCPUs (Intel Xeon).", "r²SCAN+rVV10 states of a free atom in the DFT code (1 atoms): 40 s on 8 vCPUs (AMD EPYC).", "r²SCAN+rVV10 single points for the adatom's vibrations in the DFT code, 2 runs (65 atoms): 22 to 24 s each on one H100.", "PBEsol relaxation of a bulk metal in the DFT code (1 atoms): 8 s on 8 vCPUs (AMD EPYC).", "PBEsol relaxation of a clean slab, 2 runs (64 atoms): 22 to 318 s each on 16 vCPUs (AMD EPYC).", "PBEsol single point of a clean slab, with the search for lower states, in the DFT code (64 atoms): 333 s on 16 vCPUs (AMD EPYC).", "PBEsol states of a free atom in the DFT code (1 atoms): 12 s on 8 vCPUs (AMD EPYC).", "PBEsol points that settle a minimum, and its search for lower states, in the DFT code (65 atoms): 26 s on one H100.", "PBEsol points that settle a saddle, and its search for lower states, in the DFT code (65 atoms): 32 s on one H100.", "RPBE relaxation of a bulk metal in the DFT code (1 atoms): 8 s on 8 vCPUs (AMD EPYC).", "RPBE relaxation of a clean slab, 2 runs (64 atoms): 37 to 348 s each on 16 vCPUs (AMD EPYC).", "RPBE single point of a clean slab, with the search for lower states, in the DFT code (64 atoms): 356 s on 16 vCPUs (AMD EPYC).", "RPBE states of a free atom in the DFT code (1 atoms): 14 s on 8 vCPUs (AMD EPYC).", "RPBE points that settle a minimum, and its search for lower states, in the DFT code (65 atoms): 32 s on one H100.", "RPBE points that settle a saddle, and its search for lower states, in the DFT code (65 atoms): 35 s on one H100."]}